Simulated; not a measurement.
{"material": "amorphous Ba₀.₆Zr₀.₄O₁.₄ on GaN", "family": "amorphous insulators on GaN and silicon carbide", "design": {"channel": "GaN", "host": "Ba", "guest": "Zr", "share": 0.4, "nitrogen": 0}, "what": "one cell of amorphous Ba₀.₆Zr₀.₄O₁.₄", "formula": "Ba24Zr16O56", "method": "Quenched from the melt with the learned potential PET-MAD, which also gave the vibrations, and relaxed with its cell in r²SCAN (our DFT code). The gap with vibrations is from one snapshot, so its difference from the gap at rest is noisy. A gap is at Γ. It passes over one filled level for every 20 anions, and up to as many empty ones that are spread over fewer than ten atoms. The optical permittivity is from r²SCAN in VASP.", "check_against_measurements": {"summary": "Barriers for holes were compared with 18 photoemission values from three groups, mostly of simple oxides on GaN. A change of insulator within one group's values was 0.63 eV off, against 1.03 eV for predicting no change, but among the metal oxides alone it was hardly better than predicting no change. Barriers for electrons failed the same check (1.6 eV off, no better than no change), and oxynitrides, the interface's own dipole and the other properties are unchecked.", "properties": {"barrier for holes": {"bar": "missed, with an error in a change of 0.63 eV, where 0.5 was allowed and predicting no change gives 1.03", "least_change_taken_as_resolved": "0.65 eV"}}, "failed": {"barrier for electrons": "an error in a change of 1.63 eV, against a bar of 0.50 and 1.60 for predicting no change"}}, "known_limit": "Against 12 measured cases on GaN and SiC, ten of this method's conduction edges were within about 0.8 eV, as often high as low. MgO's was about 3 eV too low, and that of an oxide of Al and Ti 1.5 eV too high. So a change in the barrier for electrons between insulators was no better than predicting none.", "caveats": ["By our own rule, a cell is partly crystallised if its cations' strongest Bragg peak is over half a perfect crystal's. Glassy ones have 0.15 to 0.4 of it, and some lie between.", "The hybrid's gaps of these glasses can miss those of real films by about 2 eV either way. Silica's is 9.9 eV against a measured 8.9 (Afanas'ev and Stesmans, 2000), and MgO's barriers on GaN are 2.3 eV for holes and 0.1 for electrons, against a measured 1.2 and 2.8 (Supardan and colleagues, 2019)."], "quench_ps": 13.8, "partly_crystallised": false, "density_g_cm3": 4.87, "optical_permittivity_zz": 3.351, "gap_ev": {"r2scan": 2.987, "hse06": 3.875, "dielectric_dependent_pbe0": 4.996, "dielectric_dependent_pbe0_with_vibrations": 4.624}, "cations": {"Ba": {"anions_around": 5.792, "median_bond_angstrom": 2.711}, "Zr": {"anions_around": 5.312, "median_bond_angstrom": 2.062}}, "largest_force_left_ev_angstrom": 0.041, "structure_from_learned_potential": {"lattice_angstrom": [[12.527, 0.0, 0.0], [0.0, 12.527, 0.0], [0.0, 0.0, 12.527]], "sites_fractional": [["O", 0.7949, 0.7235, 0.7476], ["Ba", 0.826, 0.9958, 0.28], ["O", 0.0294, 0.33, 0.3735], ["Zr", 0.7014, 0.4904, 0.3242], ["Ba", 0.3293, 0.4583, 0.9025], ["O", 0.7159, 0.3265, 0.373], ["O", 0.6634, 0.3974, 0.8834], ["Zr", 0.7282, 0.2527, 0.2095], ["O", 0.9177, 0.6985, 0.0728], ["O", 0.9012, 0.2568, 0.683], ["O", 0.5926, 0.4776, 0.4508], ["O", 0.4726, 0.3697, 0.6068], ["O", 0.1154, 0.1451, 0.2572], ["Zr", 0.5641, 0.2606, 0.9531], ["Ba", 0.2627, 0.824, 0.7906], ["Ba", 0.9646, 0.6614, 0.2688], ["O", 0.5026, 0.5543, 0.7828], ["Zr", 0.3076, 0.3335, 0.6107], ["Ba", 0.6121, 0.7412, 0.8429], ["Zr", 0.0663, 0.1717, 0.4045], ["O", 0.5552, 0.937, 0.3684], ["O", 0.7542, 0.4167, 0.1831], ["Ba", 0.0547, 0.8193, 0.0044], ["Ba", 0.5164, 0.1236, 0.723], ["Ba", 0.0164, 0.295, 0.155], ["O", 0.2259, 0.3982, 0.7272], ["O", 0.9239, 0.1204, 0.4373], ["O", 0.7575, 0.7969, 0.2342], ["O", 0.0534, 0.4915, 0.5322], ["O", 0.711, 0.6597, 0.0072], ["O", 0.4648, 0.3445, 0.045], ["O", 0.42, 0.0747, 0.2083], ["Zr", 0.3124, 0.722, 0.0451], ["Ba", 0.4265, 0.8546, 0.5051], ["O", 0.3453, 0.8085, 0.1991], ["Ba", 0.8554, 0.5146, 0.0156], ["O", 0.3872, 0.6776, 0.3845], ["O", 0.3806, 0.0567, 0.4432], ["Ba", 0.0661, 0.2695, 0.7881], ["Zr", 0.269, 0.0868, 0.5464], ["O", 0.4674, 0.7298, 0.0106], ["O", 0.1645, 0.686, 0.1416], ["O", 0.6691, 0.8896, 0.0027], ["O", 0.5894, 0.5697, 0.2465], ["Zr", 0.5684, 0.4206, 0.7461], ["Zr", 0.5117, 0.0852, 0.3351], ["O", 0.6991, 0.1911, 0.8162], ["O", 0.2484, 0.6998, 0.6285], ["Zr", 0.7826, 0.7921, 0.0794], ["Ba", 0.1149, 0.5869, 0.7039], ["Zr", 0.9016, 0.8375, 0.7355], ["O", 0.1871, 0.2436, 0.5179], ["O", 0.4765, 0.3121, 0.8156], ["Zr", 0.5877, 0.3114, 0.4833], ["O", 0.6581, 0.1227, 0.2783], ["Ba", 0.5587, 0.54, 0.0507], ["Ba", 0.473, 0.9542, 0.0419], ["O", 0.1583, 0.5744, 0.3269], ["Ba", 0.781, 0.0555, 0.9659], ["O", 0.487, 0.2572, 0.3762], ["Ba", 0.5469, 0.766, 0.2475], ["Ba", 0.1087, 0.8446, 0.5397], ["O", 0.7141, 0.4015, 0.6691], ["O", 0.8894, 0.9215, 0.0788], ["Ba", 0.4206, 0.5995, 0.5843], ["Ba", 0.8798, 0.3826, 0.5109], ["Zr", 0.7902, 0.3149, 0.7899], ["Ba", 0.4173, 0.4737, 0.3192], ["Ba", 0.8132, 0.0819, 0.606], ["Ba", 0.3193, 0.252, 0.1464], ["O", 0.3371, 0.5735, 0.1482], ["O", 0.2232, 0.3904, 0.26], ["O", 0.2894, 0.4418, 0.4906], ["O", 0.2749, 0.9558, 0.6306], ["Ba", 0.2367, 0.981, 0.262], ["O", 0.504, 0.1164, 0.9296], ["O", 0.675, 0.224, 0.0623], ["Zr", 0.1769, 0.5078, 0.1509], ["O", 0.8961, 0.8542, 0.5788], ["O", 0.9144, 0.3464, 0.8883], ["O", 0.1643, 0.8128, 0.3526], ["O", 0.5549, 0.7568, 0.6172], ["Ba", 0.7347, 0.7037, 0.5517], ["O", 0.2691, 0.87, 0.9938], ["O", 0.1444, 0.0347, 0.4582], ["O", 0.1918, 0.3903, 0.0384], ["O", 0.0177, 0.4972, 0.1584], ["Zr", 0.1456, 0.4392, 0.4147], ["O", 0.8163, 0.5682, 0.3946], ["O", 0.8599, 0.9796, 0.786], ["Zr", 0.2588, 0.7059, 0.2903], ["O", 0.0519, 0.795, 0.7746], ["O", 0.6322, 0.181, 0.5602], ["O", 0.3323, 0.1833, 0.6617], ["O", 0.2499, 0.6482, 0.9142], ["O", 0.8591, 0.1785, 0.1865]]}, "structure_after_r2scan": {"lattice_angstrom": [[12.537, 0.093, -0.072], [0.093, 12.929, -0.397], [-0.072, -0.397, 11.901]], "sites_fractional": [["O", 0.7838, 0.7429, 0.7183], ["Ba", 0.8348, 0.9865, 0.291], ["O", 0.0322, 0.3184, 0.3692], ["Zr", 0.6907, 0.4846, 0.3285], ["Ba", 0.3219, 0.4676, 0.8972], ["O", 0.7213, 0.325, 0.3902], ["O", 0.672, 0.3894, 0.8973], ["Zr", 0.7351, 0.2385, 0.2255], ["O", 0.9139, 0.683, 0.0908], ["O", 0.9081, 0.2715, 0.6851], ["O", 0.5709, 0.466, 0.4432], ["O", 0.4698, 0.3607, 0.6173], ["O", 0.1346, 0.148, 0.2268], ["Zr", 0.5576, 0.2618, 0.9825], ["Ba", 0.2455, 0.8466, 0.7882], ["Ba", 0.963, 0.6547, 0.301], ["O", 0.5162, 0.551, 0.7925], ["Zr", 0.3039, 0.3411, 0.5995], ["Ba", 0.6121, 0.7429, 0.834], ["Zr", 0.0861, 0.1683, 0.3836], ["O", 0.5835, 0.9244, 0.4058], ["O", 0.7507, 0.3984, 0.1911], ["Ba", 0.0444, 0.7833, 0.9914], ["Ba", 0.5081, 0.1374, 0.7219], ["Ba", 0.0169, 0.2906, 0.1353], ["O", 0.2185, 0.421, 0.7102], ["O", 0.9684, 0.0858, 0.4404], ["O", 0.7591, 0.7923, 0.2542], ["O", 0.0466, 0.5161, 0.49], ["O", 0.709, 0.6587, 0.0074], ["O", 0.4767, 0.342, 0.0962], ["O", 0.433, 0.0438, 0.2541], ["Zr", 0.3094, 0.7223, 0.034], ["Ba", 0.4014, 0.8535, 0.5181], ["O", 0.343, 0.7977, 0.2003], ["Ba", 0.8456, 0.5012, 0.0356], ["O", 0.3904, 0.6789, 0.3791], ["O", 0.4236, 0.0598, 0.5192], ["Ba", 0.0799, 0.2974, 0.8066], ["Zr", 0.2771, 0.0996, 0.5559], ["O", 0.463, 0.7403, 0.0035], ["O", 0.1622, 0.6793, 0.1339], ["O", 0.6735, 0.8868, 0.0177], ["O", 0.5932, 0.5748, 0.2445], ["Zr", 0.5709, 0.4124, 0.7585], ["Zr", 0.5399, 0.0696, 0.3854], ["O", 0.7121, 0.1725, 0.8042], ["O", 0.2715, 0.7259, 0.6172], ["Zr", 0.7848, 0.7827, 0.0913], ["Ba", 0.1327, 0.6119, 0.6691], ["Zr", 0.8942, 0.8441, 0.7095], ["O", 0.2035, 0.244, 0.4955], ["O", 0.4785, 0.3196, 0.8412], ["Zr", 0.587, 0.31, 0.4887], ["O", 0.6696, 0.1114, 0.294], ["Ba", 0.5548, 0.5478, 0.0358], ["Ba", 0.4905, 0.9614, 0.055], ["O", 0.1808, 0.5706, 0.3147], ["Ba", 0.7931, 0.0443, 0.9732], ["O", 0.482, 0.2522, 0.3787], ["Ba", 0.5412, 0.7677, 0.2486], ["Ba", 0.082, 0.9082, 0.5185], ["O", 0.6971, 0.3663, 0.6607], ["O", 0.8946, 0.9014, 0.0842], ["Ba", 0.4326, 0.5988, 0.5832], ["Ba", 0.8858, 0.3979, 0.5159], ["Zr", 0.7918, 0.299, 0.8018], ["Ba", 0.4123, 0.4796, 0.293], ["Ba", 0.8155, 0.0912, 0.6021], ["Ba", 0.3506, 0.2236, 0.2094], ["O", 0.333, 0.5653, 0.1038], ["O", 0.2149, 0.3862, 0.2271], ["O", 0.2855, 0.4425, 0.4751], ["O", 0.2356, 0.9864, 0.6445], ["Ba", 0.2256, 0.9617, 0.2155], ["O", 0.4876, 0.1272, 0.9515], ["O", 0.6795, 0.2028, 0.0699], ["Zr", 0.1646, 0.5115, 0.1323], ["O", 0.8769, 0.876, 0.5484], ["O", 0.9069, 0.3205, 0.9195], ["O", 0.1539, 0.8135, 0.3507], ["O", 0.54, 0.7612, 0.6209], ["Ba", 0.7094, 0.7554, 0.5043], ["O", 0.2456, 0.8672, 0.008], ["O", 0.1903, 0.045, 0.4207], ["O", 0.1481, 0.4202, 0.9887], ["O", 0.0141, 0.4907, 0.1817], ["Zr", 0.1446, 0.4359, 0.3883], ["O", 0.7988, 0.5683, 0.4061], ["O", 0.8636, 0.9815, 0.7789], ["Zr", 0.2534, 0.707, 0.2931], ["O", 0.043, 0.7953, 0.7458], ["O", 0.6199, 0.1607, 0.5315], ["O", 0.3093, 0.2083, 0.6842], ["O", 0.2437, 0.6612, 0.8885], ["O", 0.8702, 0.1707, 0.2024]]}, "run_times": ["r²SCAN and HSE06 on the channel's crystal in our DFT code (4 atoms): 11 s on 16 vCPUs (Intel Xeon).", "melt, quench and vibrations of the glass with PET-MAD, 6 runs (96 atoms): 1,481 to 2,166 s each on 4 vCPUs (AMD EPYC).", "r²SCAN relaxation of the glass in our DFT code, 6 runs (96 atoms): 141 to 1,249 s each on 16 vCPUs (AMD EPYC, Intel Xeon).", "levels of the glass in our DFT code, once with HSE06 and twice with dielectric-dependent PBE0, 6 runs (96 atoms): 298 to 543 s each on 16 vCPUs (AMD EPYC, Intel Xeon).", "melt and quench of the insulator on the channel with PET-MAD, 10 runs (273 atoms): 632 to 1,555 s each on 16 vCPUs (AMD EPYC, Intel Xeon).", "r²SCAN relaxation of the stack in our DFT code, 10 runs (363 atoms): 518 to 1,378 s each on 16 vCPUs (AMD EPYC, Intel Xeon)."]}